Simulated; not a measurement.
{"formula": "ThRu2Si2", "space_group": "I4/mmm", "property": "dilute substitutional solute", "of": {"solute": "As"}, "method": {"name": "r²SCAN supercell, relaxed in a fixed cell and corrected for its strain", "program": "dft", "known_error": "In pure non-magnetic metals, plain r²SCAN missed 22 measured heats of solution by 0.13 eV on average and up to 0.5, 32 changes of volume by 0.6 Å³ and up to 3.8, with transition metals' the worst, and 18 bindings with a vacancy by 0.07 eV and up to 0.2, and all three heats at saturation were 0.3 to 0.7 eV too high; no compound was checked."}, "notes": ["One atom of As took the place of one of Si or Ru or Th in a supercell of 50 atoms that repeats every 9.4 Å, and the atoms were relaxed in the fixed cell. Each of three unlike sites was calculated.", "The values leave out spin–orbit coupling."], "structure": {"cell": {"a": 4.209, "c": 9.744}, "sites": [["Th", "2a", 0, 0, 0], ["Ru", "4d", 0, 0.5, 0.25], ["Si", "4e", 0, 0, 0.3664]], "relaxed_in": "r²SCAN", "starting_structure": "a calculated one from the Materials Project"}, "values": {"replaces": "Si", "heat_of_solution_from_its_element_eV": -1.74, "chemical_potential_of_the_replaced_atom_for_that_heat_from_its_element_eV": -1.94, "heat_of_solution_at_saturation_eV": -0.14, "change_of_volume_Å3_per_solute_atom": 1.4}, "ground_state": {"method": "r²SCAN", "program": "dft", "energy_above_hull_meV_per_atom": 0, "magnetic_order": "none"}, "notes_on_the_results": {"notes": ["Its heat of solution on Si is −1.74 eV, counted from black As (space group Cmce, not its usual form), so dissolving it gives off heat. That is for the growth of the host that favours the solute most, with a chemical potential, counted from the element at 0 K, of −1.94 eV for Si, in equilibrium with elemental Ru and solid ThRu from the Materials Project. The heat would be 1.36 eV on Ru and 1.44 eV on Th, in the growth that favours each. So those differences needn't be site preferences. The As prefers the site of Si to that of Th by 4.41 eV where the host is grown poorest in Si, the site of Si to that of Ru by 1.52 eV where it is poorest in Ru, and the site of Si to that of Th by 2.56 eV where it is poorest in Th. At saturation the heat on Si is −0.14 eV, with chemical potentials, counted from the elements at 0 K, of −0.98 eV for As and −1.32 eV for Si, in equilibrium with elemental Ru, solid Th₃As₄ from the Materials Project and solid RuSi from the Materials Project. With little or no cost even then, it may dissolve far beyond the dilute limit, or form a compound that isn't listed.", "With the As on Si, relaxing moves the nearest atoms: 4 Ru by 0.01 Å outwards; 1 Si by 0.09 Å outwards. The As ends 0.10 Å off the site, and as nearest neighbours has 4 Ru at 2.45 Å and 1 Si at 2.59 Å. By the cell's stress and the host's bulk modulus, each atom of As would swell the crystal by 1.4 Å³, or 8% of a mean atom's volume. This state has no moments, and no run started with one on the solute.", "On Ru the As would change the volume by +3.8 Å³, and has 4 Si at 2.43 to 2.67 Å and 2 Ru at 2.73 Å. On Th it would change the volume by −3.7 Å³, ends 0.77 Å off the site, and has 4 Ru at 2.62 Å and 5 Si at 2.88 to 3.07 Å.", "No site between the atoms was calculated. Each cell was relaxed again after the As had been pushed 0.3 Å off its place, so that no symmetry could hold it. That lowered the cell's energy by 0.03 eV for the lone As on Ru and 0.65 eV for the lone As on Th, and the results above are for those forms. A lower form may still have been missed. Zero-point motion and the entropy of vibrations are left out."]}, "run_times": {"this_property": ["Choice of a supercell: 2 s on 16 vCPUs (Intel Xeon).", "r²SCAN single point, 3 runs (5 atoms, 1,800 k-points): 80 to 92 s each on 4 vCPUs (Intel Xeon), summing to 4.3 min.", "r²SCAN single point, 10 runs (50 atoms): from 33 s (18 k-points, spin-polarised) to 3.5 min (180 k-points) on 16 vCPUs, summing to 19 min.", "r²SCAN relaxation in a fixed cell, 11 runs (50 atoms, 18 k-points): from 21 s (5 steps) to 55 s (7 steps) on 16 vCPUs (AMD EPYC), summing to 6.2 min.", "Together these used 7.0 vCPU-hours.", "Its runs, timed or not, include those on the perfect crystal, but not any shared ones behind its elements' energies and its competing phases."]}}